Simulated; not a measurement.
{"formula": "SrMnCl4", "space_group": "I4_1/amd", "property": "electric field gradients and quadrupole couplings", "method": {"name": "r²SCAN+U+rVV10 (U = 1.7 eV on Mn)", "program": "dft", "known_error": "In our tests on 74 crystals, none a known magnet or with a U, 83 quadrupole couplings lay typically 10% from the measured ones, but small ones can be far off, and in four salts with nearly degenerate d orbitals Fe's Mössbauer splittings were mostly 1.6 to 3 times too large."}, "notes": ["The gradients are for atoms at rest. Vzz is the tensor's principal value of largest size. A coupling is the size of eQVzz/h, for the isotope's tabulated quadrupole moment Q (Stone, IAEA, INDC(NDS)-0833, 2021).", "The gradients are those of the magnetic state, whose order, uneven filling of the orbitals or slight distortion can give a site a gradient or an asymmetry that the structure's symmetry forbids. Where it makes a site's atoms differ, the largest is given. An NQR line leaves out the hyperfine field of that order, which would split it.", "The remaining notes are on the crystal's structure and ground state.", "In our tests on five chlorides and bromides, the gap in r²SCAN with a U was up to 1.5 eV too narrow.", "r²SCAN+U+rVV10 can choose the wrong magnetic order, or give one to a crystal that really has none."], "caution": "The crystal's structure or ground state is in some doubt; see the notes after the results.", "structure": {"origin_choice": 2, "cell": {"a": 9.218, "c": 8.382}, "sites": [["Sr", "4a", 0, 0.75, 0.125], ["Mn", "4b", 0, 0.25, 0.375], ["Cl", "16h", 0, 0.0622, 0.1845]], "relaxed_in": "r²SCAN+U+rVV10 (U = 1.7 eV on Mn)", "starting_structure": "a calculated one from the Alexandria database"}, "values": {"sites": {"Sr": {"Vzz_1e21_V_per_m2": 2.09, "asymmetry": 0.0, "isotope": "87Sr", "quadrupole_coupling_size_MHz": 15.4, "highest_NQR_line_MHz": 2.57}, "Mn": {"Vzz_1e21_V_per_m2": -3.17, "asymmetry": 0.0, "isotope": "55Mn", "quadrupole_coupling_size_MHz": 25.3, "highest_NQR_line_MHz": 7.59}, "Cl": {"Vzz_1e21_V_per_m2": 6.37, "asymmetry": 0.64, "Vzz_axis": "towards a neighbouring Mn", "isotope": "35Cl", "quadrupole_coupling_size_MHz": 12.6, "highest_NQR_line_MHz": 6.71}}}, "ground_state": {"method": "r²SCAN+U+rVV10", "program": "dft", "energy_above_hull_meV_per_atom": 77, "magnetic_order": "antiferromagnetic"}, "notes_on_the_results": {"notes": ["By Löwdin's projections, Cl's p orbital along the axis of Vzz holds 1.80 electrons, and the two across it 1.89 each on average. These counts move charge from anions to cations, so they compare only between sites with like neighbours, and to about 0.03 electron. In our tests an imbalance of under 0.2 electron followed the gradient poorly.", "The remaining notes are on the crystal's structure and ground state.", "Another structure of this formula, one from Alexandria in space group I4_1/a, lies 54 meV per atom below the crystal."]}, "run_times": {"this_property": ["r²SCAN+U+rVV10 single point with electric field gradients (12 atoms, 5×5×5 k-mesh, spin-polarised): 15 s on 16 vCPUs (AMD EPYC).", "r²SCAN+U+rVV10 single point (12 atoms, 5×5×5 k-mesh, spin-polarised): 32 s on 16 vCPUs (Intel Xeon).", "Together these used 13 vCPU-minutes."]}}